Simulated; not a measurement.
{"formula": "DyNiSi2", "space_group": "Cmcm", "property": "Bader charges", "method": {"name": "r²SCAN, with Bader's analysis of the density", "program": "our DFT code", "known_error": "In our tests on ten compounds of lanthanides with 4f in the core, our DFT code's charge on the lanthanide was 0.03 to 0.08 e higher than VASP's, and no other element's differed by more."}, "notes": ["Sites are numbered by element in the order of the structure's list, and are given only where an element's atoms differ by 0.05 e or more.", "A Bader charge is not an oxidation state: in a salt it's usually smaller, and in an alloy it also counts how the atoms share the space.", "Our own script averages the atoms' charges, and gives any maximum of the density on a bond between two like atoms of a non-metal or metalloid to those atoms.", "Electrons between the atoms, as in an electride, count as an atom's unless the density has a maximum there.", "The remaining notes are on the crystal's structure and ground state.", "Dy is calculated as trivalent, with its 4f electrons held in the core, so their moment and levels are left out. Its PAW file is pslibrary's, regenerated with an added f projector that was set by agreement with VASP."], "structure": {"cell": {"a": 3.974, "b": 16.316, "c": 3.954}, "sites": [["Dy", "4c", 0, 0.1063, 0.25], ["Ni", "4c", 0, 0.3221, 0.25], ["Si", "4c", 0, 0.4598, 0.25], ["Si", "4c", 0, 0.7497, 0.25]], "relaxed_in": "r²SCAN", "starting_structure": "a calculated one from the Materials Project"}, "values": {"mean_charges_e": {"Dy": 1.59, "Ni": -1.0, "Si": -0.29}, "charges_of_unlike_sites_e": {"Si1": -0.72, "Si2": 0.13}, "mean_basin_volumes_Å3": {"Dy": 15.7, "Ni": 14.7, "Si": 16.8}}, "ground_state": {"method": "r²SCAN", "program": "our DFT code", "energy_above_hull_meV_per_atom": 0, "magnetic_order_without_4f_moments": "none"}, "run_times": {"this_property": ["Our DFT code, r²SCAN single point with Bader charges (8 atoms, 720 k-points): 39 s on 4 vCPUs (Intel Xeon)."]}}